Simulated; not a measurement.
{"material": "amorphous Ag₁₃Si₁₀Te₆₇Se₁₀", "family": "selector and phase-change alloys", "design": {"base": "Te", "second": "Se", "second_percent": 10, "third": "Si", "third_percent": 10, "fourth": "Ag", "fourth_percent": 13}, "nominal_atomic_percent": {"Ag": 13.0, "Se": 10.0, "Si": 10.0, "Te": 67.0}, "method": "One cell of this glass, which learned potentials quenched from the melt and DFT then relaxed. One cell's values scatter about the glass's. The melts were cooled under a load, which was chosen to bring six trial glasses near their measured densities. So fast a quench leaves more disorder than a real glass has, and the composition may really crystallise or unmix. VASP then calculated the cells in r²SCAN+rVV10 at one k-point, without spin. A cell counts as relaxed if no force is over 0.15 eV/Å. A learned potential proposes how the ions follow a strain or a field, and directions in which it slides are pinned. That can leave one cell's modulus a fifth too high. The moduli are Voigt's averages, an upper bound. Neighbours are counted within 0.4 Å of the sum of their covalent radii but not across four-membered rings, and their means are over the atoms. The mean bond length averages each kind of bond's median. The formation energy is from the elements' crystals and molecules, whose runs had their own cutoff and k-meshes, with no correction. The electrons' responses are plain r²SCAN's. The spectrum is of independent electrons on a finer mesh, with the empty bands raised by HSE06's shift. Tauc's line is fitted where α is 100,000 to 400,000 per cm. The index is at 1550 nm, from that spectrum alone. The index leaves out the defects' absorption, below the Tauc gap or under 0.25 eV in r²SCAN. A nearly gapless cell's index can be a fifth from the others'.", "check_against_measurements": {"summary": "Against measurements on chalcogenide films and glasses, this method's mean error, and its root-mean-square error in a change, were: density 3% low and 4% (32 cases, and 1 with no value); Young's modulus 14% low and 20% (32 cases); index 7% high and 11% (18 cases); dielectric constant κ 4% high and 24% (8 cases, and 2 with no value); Tauc gap 22% low and 29% (27 cases). Over amorphous materials of all sorts, they were 1% high and 2% for 50 bond lengths, and 1% high and 13% for 53 coordination numbers. Between like materials the Tauc gap did no better than predicting no change. There were too few cases to judge dielectric constant κ. No formation energy or thermal conductivity was compared.", "properties": {"density": {"bar": "met", "least_change_taken_as_resolved": "10%"}, "Young's modulus": {"bar": "missed, with an error in a change of 20%, against a bar of 13% and 44% for predicting no change", "least_change_taken_as_resolved": "22%"}, "refractive index": {"bar": "missed, with an error in a change of 11%, against a bar of 3.5% and 22% for predicting no change", "least_change_taken_as_resolved": "13%"}, "mean bond length": {"bar": "missed, with an error in a change of 2.7% among films, against a bar of 2% and 22% for predicting no change", "least_change_taken_as_resolved": "4%"}, "mean coordination number": {"bar": "missed, with an error in a change of 13% (15% among films), against a bar of 10% and 69% for predicting no change", "least_change_taken_as_resolved": "17%"}}, "failed": {"Tauc gap, between like materials": "an error in a change of 29%, against a bar of 9% and 24% for predicting no change"}}, "atoms_in_the_cell": {"Ag": 12, "Se": 10, "Si": 10, "Te": 65}, "density_g_per_cm3": 5.689, "youngs_modulus_gpa": 21.861, "mean_coordination": 3.01, "mean_bond_length_angstrom": 2.738, "formation_energy_ev_per_atom": 0.038, "bulk_modulus_gpa": 19.316, "shear_modulus_gpa": 8.335, "failures": [], "structure_from_the_learned_potential": {"cubic_cell_side_angstrom": 14.393, "positions_angstrom": {"Ag": [[0.972, 3.006, 9.503], [4.033, 4.642, 3.207], [5.425, 1.889, 13.153], [1.927, 10.467, 13.596], [12.911, 7.562, 1.032], [8.282, 2.999, 14.128], [12.206, 5.872, 6.118], [1.136, 9.958, 3.462], [10.912, 10.189, 11.731], [14.343, 1.926, 2.794], [11.674, 0.364, 13.36], [2.22, 3.127, 4.833]], "Se": [[6.901, 1.409, 10.807], [2.229, 12.099, 2.352], [3.903, 5.978, 10.082], [13.179, 10.594, 9.554], [14.205, 7.108, 9.093], [10.026, 2.293, 8.858], [6.744, 10.021, 10.911], [8.25, 9.268, 13.855], [13.895, 11.426, 14.034], [14.284, 13.806, 11.509]], "Si": [[9.384, 4.429, 8.373], [2.911, 12.949, 4.346], [3.894, 3.654, 10.295], [14.02, 8.787, 10.634], [1.151, 7.029, 5.074], [2.353, 6.622, 11.597], [9.139, 9.651, 1.494], [5.857, 11.415, 2.718], [6.182, 3.537, 10.703], [8.545, 1.19, 4.939]], "Te": [[5.894, 8.124, 14.197], [6.369, 6.349, 1.983], [2.118, 5.352, 6.723], [3.774, 12.244, 12.06], [4.861, 13.791, 14.025], [6.661, 1.628, 6.557], [12.403, 2.811, 12.114], [11.49, 13.292, 5.721], [11.905, 4.946, 0.06], [8.944, 8.848, 10.216], [10.28, 12.784, 11.942], [6.65, 13.784, 2.376], [2.451, 0.749, 1.636], [13.271, 13.703, 3.063], [13.647, 6.117, 3.76], [1.299, 8.155, 0.872], [6.86, 9.615, 6.856], [0.844, 12.242, 9.717], [13.177, 10.361, 1.975], [3.586, 3.135, 0.817], [4.267, 10.306, 1.09], [9.096, 11.301, 8.038], [10.914, 8.352, 6.752], [12.555, 8.192, 12.536], [10.901, 1.716, 5.728], [13.272, 1.171, 9.938], [0.145, 9.176, 5.994], [4.617, 13.012, 7.914], [7.761, 2.716, 3.07], [6.967, 5.036, 8.796], [8.384, 7.253, 6.209], [13.961, 13.959, 0.339], [0.229, 5.351, 11.005], [5.34, 8.964, 9.035], [6.315, 4.528, 13.029], [9.092, 6.404, 11.691], [3.448, 14.332, 10.058], [3.145, 7.723, 3.66], [10.39, 11.788, 1.128], [6.149, 4.177, 4.929], [3.39, 2.46, 8.151], [14.355, 1.653, 5.71], [3.909, 0.895, 4.109], [8.017, 13.097, 14.329], [10.732, 13.326, 9.24], [1.342, 12.947, 6.321], [1.29, 4.342, 2.326], [9.029, 5.689, 0.901], [4.463, 7.074, 6.17], [8.931, 13.172, 4.351], [7.535, 9.738, 3.406], [11.793, 3.121, 2.155], [3.106, 6.374, 14.0], [10.909, 6.028, 9.654], [9.518, 2.325, 11.422], [13.827, 3.887, 7.303], [2.128, 9.101, 11.123], [9.957, 1.273, 1.001], [4.799, 11.452, 4.988], [2.328, 2.793, 12.052], [9.765, 4.574, 5.895], [11.252, 9.994, 4.472], [10.407, 7.689, 2.519], [2.318, 10.422, 7.304], [7.385, 13.548, 8.421]]}}, "structure_relaxed_by_dft": {"cubic_cell_side_angstrom": 14.599, "positions_angstrom": {"Ag": [[0.817, 3.272, 9.748], [3.725, 4.735, 3.492], [5.887, 1.673, 13.45], [1.775, 10.354, 13.872], [13.138, 7.521, 1.324], [8.612, 3.108, 14.271], [12.275, 5.941, 6.102], [0.822, 10.481, 3.535], [10.836, 10.168, 12.107], [14.377, 1.977, 2.895], [11.941, 0.449, 13.636], [2.112, 3.019, 4.976]], "Se": [[6.933, 1.329, 10.947], [2.284, 12.237, 2.278], [4.022, 6.094, 10.402], [13.465, 10.788, 9.608], [14.368, 7.227, 9.367], [10.047, 2.203, 8.939], [6.845, 10.048, 11.054], [8.464, 9.444, 14.108], [13.967, 11.453, 14.143], [0.122, 14.075, 11.668]], "Si": [[9.452, 4.353, 8.435], [2.992, 13.137, 4.26], [4.019, 3.764, 10.619], [14.225, 9.025, 10.807], [1.315, 7.101, 5.123], [2.397, 6.789, 11.819], [9.284, 9.804, 1.573], [5.923, 11.544, 2.676], [6.308, 3.496, 10.912], [8.499, 1.31, 4.833]], "Te": [[6.086, 8.257, 14.409], [6.669, 6.379, 1.771], [2.202, 5.374, 6.824], [3.877, 12.363, 12.351], [4.633, 14.069, 14.367], [6.417, 1.709, 6.297], [12.505, 2.805, 12.21], [11.504, 13.638, 5.63], [12.269, 5.072, 0.076], [9.078, 8.925, 10.418], [10.716, 12.881, 12.289], [6.717, 13.927, 2.243], [2.235, 0.839, 1.473], [13.535, 13.924, 3.109], [13.944, 6.19, 3.858], [1.394, 8.126, 1.051], [7.02, 9.852, 6.938], [0.933, 12.454, 9.814], [13.253, 10.385, 1.816], [3.483, 3.208, 0.567], [4.299, 10.366, 1.11], [9.295, 11.454, 8.282], [11.11, 8.454, 6.832], [12.927, 8.571, 12.868], [10.884, 1.834, 5.628], [13.561, 1.218, 10.144], [0.314, 9.317, 5.965], [4.941, 13.312, 8.071], [7.808, 2.803, 2.879], [7.016, 4.892, 8.897], [8.523, 7.464, 6.381], [14.149, 14.051, 0.37], [0.2, 5.542, 11.288], [5.461, 9.098, 9.081], [6.444, 4.424, 13.252], [9.343, 6.372, 11.728], [3.6, 14.336, 10.267], [3.386, 7.63, 3.718], [10.532, 12.038, 1.24], [6.107, 4.165, 4.832], [3.197, 2.556, 8.583], [14.342, 1.84, 5.838], [3.866, 0.96, 4.003], [8.369, 13.372, 14.489], [10.867, 13.473, 9.564], [1.454, 13.151, 6.305], [1.223, 4.279, 2.289], [9.419, 5.849, 0.653], [4.602, 7.082, 6.302], [8.836, 13.452, 4.366], [7.611, 9.872, 3.429], [11.91, 3.355, 2.277], [3.258, 6.579, 14.211], [11.042, 5.936, 9.631], [9.636, 2.191, 11.537], [13.987, 4.12, 7.421], [2.163, 9.275, 11.318], [10.21, 1.4, 1.071], [4.869, 11.655, 4.959], [2.347, 2.926, 12.393], [9.773, 4.674, 5.949], [11.454, 10.052, 4.557], [10.511, 7.801, 2.598], [2.395, 10.72, 7.34], [7.708, 13.725, 8.706]]}}, "run_times": ["melt and quench on the learned potential PET-MAD-S 1.6 (with VASP's single points, to correct its pressure), 6 runs (97 to 103 atoms): 4,272 to 6,288 s each on 4 vCPUs (AMD EPYC).", "r²SCAN+rVV10 relaxation in VASP, 6 runs (97 to 103 atoms): 893 to 1,984 s each on 16 vCPUs (AMD EPYC, Intel Xeon).", "a step, with no result, 4 runs: 112 to 10,080 s each on 16 vCPUs (AMD EPYC, Intel Xeon).", "r²SCAN+rVV10 elastic constants in VASP, 6 runs (97 to 103 atoms): 1,228 to 2,402 s each on 16 vCPUs (AMD EPYC, Intel Xeon).", "HSE06 levels in VASP, 4 runs (97 to 103 atoms): 211 to 272 s each on 16 vCPUs (AMD EPYC, Intel Xeon).", "r²SCAN optical spectrum in VASP, 4 runs (97 to 103 atoms): 607 to 902 s each on 16 vCPUs (AMD EPYC, Intel Xeon)."]}